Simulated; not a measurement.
{"formula": "MgCo2F6", "space_group": "R3", "property": "relaxed structure and formation energy", "method": {"name": "r²SCAN+U (U = 2.3 eV on Co)", "program": "dft", "known_error": "On oxides and halides with a U in our tests, it missed measured formation enthalpies by 0.03 eV per atom and volumes by 1% on average. Its competing phases and elements may have used any of our builds. Put on one zero, their energies agreed within 0.13 meV per atom in nine of ten, but about one magnetic run in fifty ended in another state."}, "notes": ["A learned potential took the relaxation's first steps, and DFT finished it. No distortion of lower symmetry was looked for, except any that an order of spins or orbitals brings, so the crystal may be unstable against one.", "The hull is built from a list of measured and predicted phases of these elements, in the same method. Most of those were relaxed by a learned potential and then loosely by DFT, which in a few left the potential's cell as it was.", "The energies of the metals with a U, and of O₂, F₂ and Cl₂, each have a shift that is fitted to measured formation enthalpies.", "In our tests on fluorides of Cr and Co, the method favoured the metal's higher valence by about 0.2 eV per metal atom, which bears on the energy above the hull.", "A label such as Co1 counts that element's sites, in the structure's order.", "The formation energy is relative to hcp Mg, Co's fitted energy and F₂'s fitted energy.", "Our list of phases has no other structure of this formula, so none was compared.", "Its gap is called direct or indirect in the zone of the magnetic cell, which is twice as large as the crystal's primitive cell and folds its bands.", "In our tests on five chlorides and bromides, the gap in r²SCAN with a U was up to 1.5 eV too narrow. We have tested no fluoride, whose gap may be several eV too narrow.", "r²SCAN+U can choose the wrong magnetic order, or give one to a crystal that really has none."], "caution": "Some of these results are doubtful; see the notes after them.", "values": {"formation_energy_eV_per_atom": -2.768, "energy_above_hull_meV_per_atom": 90, "band_gap_eV": 3.66, "gap_is_direct": true, "least_direct_gap_eV": 3.66, "density_g_per_cm3": 3.87, "volume_Å3_per_atom": 12.21, "magnetic_order": "antiferromagnetic", "kind_of_order_is_decided_in_this_method": true, "net_moment_μB_per_formula_unit": 0.0, "dimensions_of_bonding": 3, "is_polar": true, "nearest_neighbours_Å": {"Mg–F": 1.96, "Co–F": 2.01}, "neighbours": {"Mg": "6 F (3 at 1.96 and 3 at 2.03 Å) [MgF₆ octahedron, angles 83 to 97°]", "Co1": "6 F (3 at 2.01 and 3 at 2.09 Å) [CoF₆ octahedron, angles 79 to 106°]", "Co2": "6 F (3 at 2.03 and 3 at 2.09 Å) [CoF₆ octahedron, angles 79 to 95°]", "F1": "2 Co at 2.01 and 2.03 Å and 1 Mg at 2.03 Å", "F2": "1 Mg at 1.96 Å and 2 Co at 2.09 Å"}, "shortest_distances_of_other_pairs_Å": {"Co–Co": 2.82, "Mg–Co": 3.05}, "lowest_mixture_of_other_formulas": [{"formula": "CoF2", "space_group": "P4_2/mnm", "share_of_atoms": 0.667, "formation_energy_eV_per_atom": -2.363, "structure_is_from": "the Materials Project"}, {"formula": "MgF2", "space_group": "P4_2/mnm", "share_of_atoms": 0.333, "formation_energy_eV_per_atom": -3.849, "structure_is_from": "the Materials Project"}], "energy_above_that_mixture_meV_per_atom": 90}, "structure": {"cell": {"a": 5.224, "c": 13.947}, "sites": [["Mg", "3a", 0, 0, 0], ["Co", "3a", 0, 0, 0.3029], ["Co", "3a", 0, 0, 0.5052], ["F", "9b", 0.0275, 0.3444, 0.5808], ["F", "9b", 0.0648, 0.7131, 0.0706]], "relaxed_in": "r²SCAN+U (U = 2.3 eV on Co)", "before_relaxation": {"source": "a calculated one from the Alexandria database", "space_group": "R3", "cell": {"a": 5.284, "c": 14.217}, "sites": [["Mg", "3a", 0, 0, 0], ["Co", "3a", 0, 0, 0.3049], ["Co", "3a", 0, 0, 0.5054], ["F", "9b", 0.0245, 0.3416, 0.5815], ["F", "9b", 0.0685, 0.7161, 0.0709]]}}, "notes_on_the_results": {"notes": ["Through its 6 F, Mg shares edges with 3 Co, and corners with 6 Co. Through its 6 F, Co1 shares a face with 1 Co, edges with 3 Mg, and corners with 3 Co (Co–F–Co 122°). Through its 6 F, Co2 shares a face with 1 Co, and corners with 6 Mg and 3 Co (Co–F–Co 122°).", "Occupations of the d shells' natural orbitals, out of 1 for each spin, with U = 2.3 eV on Co: Co1, majority 1.00 × 5 and minority 1.00 × 2, 0.09 × 2, 0.03; Co2, majority 1.00 × 5 and minority 1.00 × 2, 0.08 × 2, 0.03.", "The electrons with a U may settle in several states, and this is the lowest that a search found in this cell."]}, "run_times": {"relaxation_and_ground_state": ["The learned potential PET-OMat, first guess at the structure, which DFT may not use (9 atoms): 12 s on 4 vCPUs (AMD EPYC).", "r²SCAN+U single point, 15 runs: from 7 s (9 atoms, 98 k-points, light settings) to 34 s (9 atoms, 392 k-points, spin-polarised) on 4 vCPUs (AMD EPYC), summing to 3.6 min.", "r²SCAN+U single point, 6 runs (spin-polarised): from 9 s (18 atoms, 64 k-points, light settings) to 30 s (36 atoms, 32 k-points, light settings) on 16 vCPUs (AMD EPYC), summing to 82 s.", "r²SCAN+U search for the lowest filling of the orbitals, 2 runs (spin-polarised, light settings): 10 s (18 atoms, 16 k-points) and 29 s (9 atoms, 25 k-points) on 4 vCPUs (AMD EPYC).", "r²SCAN+U relaxation (9 atoms, 98 k-points, spin-polarised, 6 steps): 8 s on 16 vCPUs (AMD EPYC).", "r²SCAN+U single point with band energies, 2 runs (18 atoms, 196 k-points, spin-polarised): 15 s (bands at 10 k-points) and 20 s (bands at 47 k-points) on 16 vCPUs (AMD EPYC).", "Together these used 51 vCPU-minutes."]}}